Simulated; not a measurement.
{"material": "amorphous SiO₂/largely crystalline HfO₂ with an oxide layer of 75% Ce and 25% Nb", "family": "dipole layers between amorphous silica and largely crystalline hafnia", "design": {"dopant": "Nb", "codopant": "Ce", "share": 75}, "added_cations_1e14_per_cm2": {"Ce": 5.44, "Nb": 1.81}, "method": "Learned potentials made this structure. NEP89 quenched the two films, and PET-MAD relaxed them, and then, with every mass set to 25 u, melted the middle of the stack at 5000 K, held it at 3200 K for 4.5 ps, cooled it to 1400 K in 9 ps and then to 100 K, and relaxed it. r²SCAN at 500 eV (PAW, Γ point, dipole correction) then relaxed it for up to 12 steps, towards 0.12 eV/Å. Atoms tagged 0 stayed where the potentials put them, and those tagged 2 moved as one body. The undoped stacks' and crystalline oxides' values were calculated beforehand in the DFT code, with the same PAW files. A threshold shift is the vacuum step of a blank, which is the same stack with a layer of HfO₂, less this stack's.", "check_against_measurements": "This method missed its check: for six elements, differences between mean shifts were 0.32 V off, where 0.25 was allowed and predicting no change gives 0.44. That supports a large change's direction, and not its size. The other quantities are unchecked. No measured shift was compared for Ce. No measured shift was compared for Nb.", "limits": "There is no silicon channel, gate metal or fixed charge, and the layer was put at the interface by hand. The potentials have no explicit long-range electrostatics. PET-MAD's energies favour large dipoles more than r²SCAN's do, so it probably exaggerates differences between layers. The slab's free faces can set its gap. The melt's height is fixed by an assumed volume for each oxide, which the added thickness mostly repeats.", "note": "This is one small glass. Its step scatters from glass to glass by 0.6 to 1.2 V, depending on the layer, so only the mean of many is a prediction. A state's shares are as the DFT code divides it among the atoms, and another division would give other shares.", "zero_of_the_shifts": "The blank only adds HfO₂ to HfO₂, which should shift nothing, yet its vacuum step lies 0.26 ± 0.05 V from that of the stack with no layer, for an unknown cause. So the zero of these shifts is unsure by about that much, and those from the blank were mostly more negative than the measured ones.", "threshold_shift_of_all_cells_V": {"mean": -0.548, "standard_error": 0.058, "cells": 121, "mean_from_the_stack_with_no_layer": -0.285}, "r2SCAN": {"vacuum_step_hafnia_less_silica_eV": -1.567, "slab_gap_eV": 1.608, "highest_filled_state_shares": {"Si": 0.0, "O": 0.95, "Hf": 0.05, "Ce": 0.01, "Nb": 0.0}, "lowest_empty_state_shares": {"Si": 0.0, "O": 0.04, "Hf": 0.0, "Ce": 0.96, "Nb": 0.0}, "threshold_shift_V": -0.738, "largest_force_left_eV_per_angstrom": 0.094, "dopants": {"Ce": {"effective_coordination_number": 4.91, "oxygen_bond_angstrom": 2.238, "share_of_its_oxygens_on_Si": 0.43, "share_of_its_oxygens_on_Hf": 0.48}, "Nb": {"effective_coordination_number": 4.88, "oxygen_bond_angstrom": 1.936, "share_of_its_oxygens_on_Si": 0.2, "share_of_its_oxygens_on_Hf": 0.7}}, "Si_O_Si_bridges": 40, "oxygens_on_one_Si": 17, "O_O_bonds": 0}, "structure_from_the_learned_potentials": {"cell_angstrom": [10.5, 10.5, 30.0], "elements": "Si O Si Si Si O O Si O O Si O O O O O Si O Si O O O O Si O Si Si O O O O Si O O O Si Si Si O O O Si Si Si Si O Si O O O O O O Si O O Si O O O O O O O O O Si O O Si O O Hf Hf O O O O Hf O Hf O O O O O O O Hf O O O O Hf Hf O O O Hf Hf O O Hf Hf O O O Hf O O O O O O O Hf Hf O Hf O O O O O O O O Hf O Hf O Hf Hf O O Hf O Hf O Hf O Hf Hf O O Ce Ce O Ce O O Ce O O Nb Ce Nb O Ce O O O O O O O O O O", "tags": "0001010000011000011101010110001101000011101101101010110000110100111010112122212111221112112122221221222122112211222122111122111212112112212211111111111111111111111111111", "positions_angstrom": [[4.517, 4.554, 6.389], [3.075, 4.313, 7.082], [4.161, 9.939, 6.406], [9.851, 4.942, 11.808], [8.043, 7.101, 6.472], [4.058, 0.78, 10.491], [4.951, 3.144, 5.732], [3.866, 0.668, 8.887], [1.1, 3.578, 8.749], [8.564, 9.489, 8.837], [5.426, 1.963, 6.749], [4.506, 4.148, 14.428], [3.621, 2.041, 12.834], [9.339, 2.092, 8.477], [1.422, 2.11, 6.642], [8.844, 5.83, 5.875], [1.598, 0.598, 7.222], [6.792, 10.325, 17.774], [2.229, 5.934, 12.065], [0.596, 9.635, 13.438], [9.036, 8.365, 6.534], [8.431, 5.665, 11.974], [6.899, 2.22, 7.315], [1.694, 1.484, 17.106], [2.257, 0.732, 8.701], [8.035, 0.991, 12.449], [8.567, 9.708, 10.416], [7.51, 6.721, 7.969], [4.508, 1.939, 8.103], [8.569, 0.456, 6.58], [1.571, 0.92, 11.657], [3.171, 0.787, 11.867], [5.689, 4.797, 7.496], [7.648, 10.176, 13.36], [2.621, 10.382, 6.186], [6.006, 6.187, 8.268], [9.541, 4.578, 6.59], [8.461, 1.982, 7.096], [7.753, 8.459, 11.027], [5.757, 5.9, 9.819], [7.825, 0.601, 10.878], [9.264, 9.726, 7.37], [4.968, 5.592, 11.182], [3.304, 8.565, 13.492], [1.624, 3.633, 7.196], [8.815, 8.64, 18.728], [3.895, 3.635, 12.976], [5.227, 0.574, 5.934], [7.292, 2.279, 13.08], [0.638, 4.596, 6.331], [3.4, 6.017, 10.936], [5.017, 7.252, 7.547], [3.392, 9.827, 12.503], [3.983, 4.988, 15.782], [9.304, 4.631, 8.224], [4.519, 5.859, 5.398], [5.155, 7.275, 5.921], [0.322, 10.137, 7.415], [0.697, 5.859, 11.552], [4.864, 4.041, 11.731], [6.736, 7.377, 5.537], [2.486, 7.266, 12.962], [4.384, 8.617, 5.499], [4.37, 9.854, 8.045], [1.227, 1.175, 15.388], [9.8, 3.75, 10.67], [0.265, 0.109, 12.205], [8.979, 3.137, 6.074], [2.777, 8.914, 14.99], [10.008, 3.449, 9.109], [5.743, 6.314, 12.386], [10.095, 9.764, 10.98], [3.696, 2.839, 23.082], [1.562, 6.368, 20.426], [8.939, 1.428, 22.597], [3.698, 1.467, 24.556], [1.948, 3.957, 22.78], [5.042, 10.144, 19.932], [0.197, 2.842, 23.077], [7.469, 0.182, 20.411], [5.567, 1.448, 20.549], [4.895, 4.77, 19.72], [5.444, 1.428, 22.596], [3.694, 6.727, 24.527], [1.17, 10.424, 17.463], [10.349, 0.248, 19.858], [0.483, 7.968, 16.65], [1.951, 9.214, 22.768], [5.752, 6.357, 20.528], [4.896, 8.265, 13.822], [7.196, 4.288, 24.601], [3.67, 2.396, 20.851], [3.693, 4.285, 24.602], [0.199, 8.097, 23.048], [5.444, 5.435, 24.166], [8.945, 3.954, 22.785], [7.296, 4.899, 16.065], [3.702, 9.523, 24.586], [8.949, 0.172, 24.174], [3.783, 8.722, 19.26], [5.444, 3.955, 22.79], [0.198, 4.287, 24.595], [7.199, 8.094, 23.052], [3.587, 3.573, 18.826], [0.195, 6.727, 24.52], [5.442, 6.682, 22.574], [3.286, 1.696, 16.711], [0.446, 8.96, 18.874], [5.453, 9.212, 22.771], [1.948, 6.687, 22.57], [4.189, 9.367, 17.325], [2.192, 5.047, 18.893], [7.193, 1.469, 24.558], [0.2, 9.525, 24.586], [0.198, 1.468, 24.547], [8.94, 1.704, 20.35], [3.7, 8.094, 23.05], [7.193, 6.727, 24.529], [8.977, 6.411, 20.348], [10.46, 6.61, 18.792], [0.265, 7.995, 20.825], [2.15, 7.649, 18.629], [8.94, 6.683, 22.571], [7.203, 9.524, 24.592], [7.152, 2.616, 20.99], [7.382, 5.285, 20.743], [0.188, 2.53, 20.984], [1.948, 5.435, 24.159], [5.685, 7.775, 18.985], [7.194, 2.841, 23.083], [8.94, 2.777, 15.235], [5.036, 0.874, 17.042], [8.946, 5.435, 24.161], [3.703, 7.41, 20.842], [7.312, 7.893, 20.908], [5.451, 0.173, 24.175], [1.952, 1.431, 22.595], [1.264, 6.15, 17.259], [8.948, 9.212, 22.769], [1.952, 0.173, 24.172], [5.274, 2.212, 18.702], [1.652, 1.176, 20.502], [0.825, 9.67, 15.434], [6.731, 8.076, 16.065], [4.516, 4.233, 17.115], [6.981, 3.878, 17.994], [0.492, 3.385, 15.099], [8.491, 2.611, 18.636], [7.782, 0.64, 15.48], [2.491, 4.504, 12.872], [7.952, 5.928, 18.406], [7.303, 7.688, 12.886], [9.31, 9.861, 15.783], [4.4, 6.559, 15.909], [7.1, 9.229, 19.251], [8.598, 6.818, 16.576], [4.987, 8.444, 15.773], [9.661, 1.226, 12.666], [7.753, 4.237, 14.058], [10.238, 5.32, 16.277], [2.16, 1.98, 18.789], [0.037, 5.313, 20.965], [6.464, 2.153, 16.343], [0.77, 2.857, 17.073], [5.522, 10.36, 15.377], [9.996, 4.221, 13.28], [2.23, 9.836, 19.94], [2.346, 5.005, 15.849], [8.346, 6.624, 14.408]]}, "structure_after_r2SCAN": {"cell_angstrom": [10.5, 10.5, 30.0], "elements": "Si O Si Si Si O O Si O O Si O O O O O Si O Si O O O O Si O Si Si O O O O Si O O O Si Si Si O O O Si Si Si Si O Si O O O O O O Si O O Si O O O O O O O O O Si O O Si O O Hf Hf O O O O Hf O Hf O O O O O O O Hf O O O O Hf Hf O O O Hf Hf O O Hf Hf O O O Hf O O O O O O O Hf Hf O Hf O O O O O O O O Hf O Hf O Hf Hf O O Hf O Hf O Hf O Hf Hf O O Ce Ce O Ce O O Ce O O Nb Ce Nb O Ce O O O O O O O O O O", "tags": "0001010000011000011101010110001101000011101101101010110000110100111010112122212111221112112122221221222122112211222122111122111212112112212211111111111111111111111111111", "positions_angstrom": [[4.517, 4.554, 6.389], [3.075, 4.313, 7.082], [4.161, 9.939, 6.406], [9.97, 4.752, 11.867], [8.043, 7.101, 6.472], [4.074, 0.751, 10.487], [4.951, 3.144, 5.732], [3.866, 0.668, 8.887], [1.1, 3.578, 8.749], [8.564, 9.489, 8.837], [5.426, 1.963, 6.749], [4.704, 3.939, 14.442], [3.723, 1.923, 12.862], [9.339, 2.092, 8.477], [1.422, 2.11, 6.642], [8.844, 5.83, 5.875], [1.598, 0.598, 7.222], [7.136, 9.93, 17.7], [2.344, 5.8, 12.089], [0.707, 9.483, 13.446], [9.036, 8.365, 6.534], [8.518, 5.421, 12.058], [6.899, 2.22, 7.315], [1.885, 1.208, 17.159], [2.257, 0.732, 8.701], [8.072, 0.792, 12.501], [8.656, 9.58, 10.424], [7.51, 6.721, 7.969], [4.508, 1.939, 8.103], [8.569, 0.456, 6.58], [1.613, 0.866, 11.735], [3.221, 0.71, 11.875], [5.689, 4.797, 7.496], [7.687, 9.966, 13.397], [2.621, 10.382, 6.186], [6.006, 6.187, 8.268], [9.541, 4.578, 6.59], [8.461, 1.982, 7.096], [7.946, 8.283, 11.073], [5.821, 5.87, 9.828], [7.865, 0.428, 10.937], [9.264, 9.726, 7.37], [5.087, 5.48, 11.201], [3.393, 8.457, 13.435], [1.624, 3.633, 7.196], [8.98, 8.254, 18.754], [4.044, 3.505, 12.987], [5.227, 0.574, 5.934], [7.309, 2.072, 13.112], [0.638, 4.596, 6.331], [3.513, 5.895, 10.964], [5.017, 7.252, 7.547], [3.447, 9.723, 12.454], [4.159, 4.749, 15.807], [9.304, 4.631, 8.224], [4.519, 5.859, 5.398], [5.155, 7.275, 5.921], [0.322, 10.137, 7.415], [0.801, 5.681, 11.609], [4.998, 3.913, 11.728], [6.736, 7.377, 5.537], [2.552, 7.162, 12.942], [4.384, 8.617, 5.499], [4.37, 9.854, 8.045], [1.454, 0.929, 15.445], [9.848, 3.628, 10.686], [0.338, -0.023, 12.238], [8.979, 3.137, 6.074], [2.923, 8.753, 14.962], [10.008, 3.449, 9.109], [5.89, 6.15, 12.422], [10.195, 9.689, 10.961], [3.864, 2.45, 23.091], [1.703, 5.975, 20.411], [9.107, 1.039, 22.606], [3.866, 1.078, 24.566], [2.116, 3.568, 22.789], [5.151, 10.101, 19.433], [0.365, 2.453, 23.087], [7.53, -0.182, 20.436], [5.73, 1.182, 20.551], [4.615, 4.583, 20.022], [5.612, 1.039, 22.605], [3.862, 6.338, 24.537], [1.344, 10.145, 17.495], [10.491, -0.119, 19.889], [0.674, 7.709, 16.648], [2.119, 8.825, 22.777], [5.824, 6.029, 20.546], [4.991, 8.157, 13.722], [7.364, 3.898, 24.61], [3.819, 1.987, 20.882], [3.861, 3.896, 24.612], [0.367, 7.708, 23.058], [5.612, 5.046, 24.175], [9.112, 3.565, 22.795], [7.391, 4.752, 15.87], [3.87, 9.134, 24.596], [9.117, -0.217, 24.183], [3.918, 8.44, 19.256], [5.612, 3.566, 22.8], [0.366, 3.898, 24.604], [7.367, 7.704, 23.062], [3.739, 3.297, 18.808], [0.363, 6.338, 24.529], [5.61, 6.293, 22.583], [3.52, 1.422, 16.884], [0.632, 8.631, 18.914], [5.621, 8.822, 22.78], [2.116, 6.298, 22.579], [4.299, 8.996, 17.286], [2.251, 4.707, 18.802], [7.361, 1.08, 24.567], [0.368, 9.136, 24.596], [0.366, 1.079, 24.557], [9.11, 1.324, 20.379], [3.868, 7.705, 23.059], [7.361, 6.338, 24.538], [9.111, 6.076, 20.259], [10.669, 6.357, 18.789], [0.461, 7.634, 20.834], [2.375, 7.321, 18.624], [9.108, 6.294, 22.58], [7.371, 9.135, 24.601], [7.341, 2.266, 21.012], [7.452, 4.942, 20.465], [0.334, 2.174, 20.997], [2.116, 5.046, 24.168], [5.841, 7.493, 19.012], [7.361, 2.452, 23.092], [8.98, 2.558, 15.312], [5.226, 0.492, 17.319], [9.114, 5.046, 24.17], [3.922, 7.267, 20.907], [7.498, 7.532, 20.905], [5.619, -0.216, 24.184], [2.12, 1.042, 22.604], [1.454, 5.859, 17.24], [9.116, 8.823, 22.778], [2.12, -0.216, 24.182], [5.534, 2.128, 18.777], [1.826, 0.864, 20.53], [0.972, 9.441, 15.457], [6.852, 7.774, 15.831], [4.744, 4.081, 17.17], [7.351, 3.551, 17.78], [0.582, 3.118, 15.168], [8.688, 2.199, 18.639], [7.907, 0.379, 15.538], [2.661, 4.402, 12.918], [8.276, 5.571, 18.234], [7.421, 7.573, 12.955], [9.451, 9.532, 15.767], [4.473, 6.347, 15.836], [7.282, 8.878, 19.249], [8.824, 6.702, 16.468], [5.088, 8.233, 15.685], [9.688, 1.028, 12.762], [7.846, 4.038, 13.965], [10.404, 5.081, 16.247], [2.284, 1.732, 18.845], [0.151, 4.958, 20.89], [6.606, 1.831, 16.495], [0.906, 2.553, 17.123], [5.661, 10.146, 15.5], [10.116, 3.971, 13.301], [2.39, 9.529, 19.954], [2.524, 4.653, 15.876], [8.683, 6.564, 14.347]]}, "run_times": ["melt and quench of 2 cells with the learned potential PET-MAD, 64 runs (169 atoms): 2,095 to 5,695 s each on 4 vCPUs (AMD EPYC, Intel Xeon).", "r²SCAN relaxation, 127 runs (169 atoms): 546 to 6,864 s each on 16 vCPUs (AMD EPYC, Intel Xeon).", "HSE06 single point, 4 runs (169 atoms): 672 to 1,962 s each on 16 vCPUs (AMD EPYC, Intel Xeon).", "r²SCAN relaxation, with no result as it passed its time limit: 21,604 s on 16 vCPUs (Intel Xeon)."]}